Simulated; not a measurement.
{"material": "amorphous Sc₁O₀.₉₁N₀.₃₉ on GaN", "family": "amorphous insulators on GaN and silicon carbide", "design": {"channel": "GaN", "host": "Sc", "guest": null, "share": 0.1, "nitrogen": 0.3}, "what": "one cell of amorphous Sc₁O₀.₉₁N₀.₃₉", "formula": "Sc46N18O42", "method": "Quenched from the melt with the learned potential PET-MAD, which also gave the vibrations, and relaxed with its cell in r²SCAN (our DFT code). The gap with vibrations is from one snapshot, so its difference from the gap at rest is noisy. A gap is at Γ. It passes over one filled level for every 20 anions, and up to as many empty ones that are spread over fewer than ten atoms. Our DFT code is version 0.2.0, and VASP is version 6.6.1, in our patched build r10. PET-MAD gives forces in two ways, as the gradient of its energy and by a quicker direct prediction, which needn't agree with it. This cell was quenched with the gradient, and the glasses in the method's own check against measurements with the direct forces. The optical permittivity is from r²SCAN in VASP.", "check_against_measurements": {"summary": "Barriers for holes were compared with 18 photoemission values from three groups, mostly of simple oxides on GaN. A change of insulator within one group's values was 0.63 eV off, against 1.03 eV for predicting no change, but among the metal oxides alone it was hardly better than predicting no change. Barriers for electrons failed the same check (1.6 eV off, no better than no change), and oxynitrides, the interface's own dipole and the other properties are unchecked.", "properties": {"barrier for holes": {"bar": "missed, with an error in a change of 0.63 eV, where 0.5 was allowed and predicting no change gives 1.03", "least_change_taken_as_resolved": "0.65 eV"}}, "failed": {"barrier for electrons": "an error in a change of 1.63 eV, against a bar of 0.50 and 1.60 for predicting no change"}}, "known_limit": "Against 12 measured cases on GaN and SiC, ten of this method's conduction edges were within about 0.8 eV, as often high as low. MgO's was about 3 eV too low, and that of an oxide of Al and Ti 1.5 eV too high. So a change in the barrier for electrons between insulators was no better than predicting none.", "caveats": ["By our own rule, a cell is partly crystallised if its cations' strongest Bragg peak is over half a perfect crystal's. Glassy ones have 0.15 to 0.4 of it, and some lie between.", "The hybrid's gaps of these glasses can miss those of real films by about 2 eV either way. Silica's is 9.9 eV against a measured 8.9 (Afanas'ev and Stesmans, 2000), and MgO's barriers on GaN are 2.3 eV for holes and 0.1 for electrons, against a measured 1.2 and 2.8 (Supardan and colleagues, 2019)."], "quench_ps": 13.8, "partly_crystallised": false, "density_g_cm3": 3.626, "optical_permittivity_zz": 5.115, "gap_ev": {"r2scan": 2.99, "hse06": 3.917, "dielectric_dependent_pbe0": 4.208, "dielectric_dependent_pbe0_with_vibrations": 4.135}, "cations": {"Sc": {"anions_around": 5.391, "median_bond_angstrom": 2.131}}, "largest_force_left_ev_angstrom": 0.024, "structure_from_learned_potential": {"lattice_angstrom": [[11.095, 0.0, 0.0], [0.0, 11.095, 0.0], [0.0, 0.0, 11.095]], "sites_fractional": [["O", 0.0346, 0.0294, 0.6823], ["Sc", 0.9493, 0.3881, 0.3458], ["Sc", 0.2905, 0.1246, 0.4777], ["O", 0.8395, 0.1484, 0.8536], ["Sc", 0.6907, 0.2465, 0.9302], ["Sc", 0.6256, 0.7409, 0.6361], ["Sc", 0.7239, 0.5002, 0.838], ["Sc", 0.728, 0.2837, 0.5618], ["Sc", 0.9188, 0.3124, 0.7858], ["Sc", 0.3252, 0.7374, 0.8193], ["O", 0.0013, 0.2083, 0.0529], ["O", 0.4116, 0.6132, 0.0128], ["O", 0.3602, 0.4697, 0.2803], ["Sc", 0.8073, 0.8137, 0.8862], ["O", 0.6677, 0.1132, 0.6314], ["O", 0.3491, 0.258, 0.3779], ["O", 0.0589, 0.5246, 0.4217], ["Sc", 0.1301, 0.6642, 0.5304], ["O", 0.8173, 0.3781, 0.9473], ["O", 0.6057, 0.4447, 0.2733], ["O", 0.4644, 0.6842, 0.2461], ["N", 0.0204, 0.7764, 0.3984], ["O", 0.4095, 0.3542, 0.7402], ["Sc", 0.6025, 0.0271, 0.057], ["Sc", 0.0931, 0.8151, 0.0618], ["N", 0.3821, 0.0717, 0.6428], ["O", 0.7808, 0.6673, 0.5369], ["O", 0.6785, 0.3256, 0.7467], ["N", 0.8826, 0.4954, 0.75], ["N", 0.4686, 0.1915, 0.1708], ["N", 0.8952, 0.4943, 0.2088], ["O", 0.8908, 0.2261, 0.6252], ["Sc", 0.4829, 0.505, 0.1504], ["Sc", 0.8753, 0.8502, 0.2756], ["Sc", 0.2873, 0.3114, 0.2043], ["Sc", 0.0675, 0.1457, 0.2373], ["O", 0.0931, 0.5079, 0.6406], ["N", 0.1156, 0.3333, 0.2736], ["O", 0.1377, 0.7356, 0.8999], ["Sc", 0.7847, 0.1228, 0.2605], ["O", 0.4892, 0.9153, 0.1629], ["Sc", 0.2276, 0.4049, 0.7011], ["Sc", 0.1826, 0.8818, 0.3538], ["O", 0.4682, 0.7982, 0.7072], ["N", 0.7656, 0.8597, 0.7086], ["O", 0.0536, 0.484, 0.9666], ["O", 0.5697, 0.8591, 0.491], ["Sc", 0.4351, 0.4841, 0.8757], ["Sc", 0.9097, 0.5394, 0.5828], ["O", 0.9311, 0.0128, 0.1929], ["Sc", 0.531, 0.2853, 0.3346], ["Sc", 0.3586, 0.0407, 0.2138], ["Sc", 0.2188, 0.5475, 0.0129], ["N", 0.7344, 0.1524, 0.0892], ["O", 0.2298, 0.9036, 0.1749], ["Sc", 0.8287, 0.0479, 0.7029], ["Sc", 0.3858, 0.6118, 0.394], ["O", 0.1037, 0.2888, 0.8038], ["Sc", 0.9465, 0.386, 0.0692], ["N", 0.1918, 0.6702, 0.1516], ["N", 0.0159, 0.7289, 0.6677], ["Sc", 0.3894, 0.8909, 0.5713], ["Sc", 0.4883, 0.471, 0.6097], ["O", 0.5484, 0.3255, 0.5314], ["N", 0.9442, 0.7468, 0.1415], ["N", 0.267, 0.5527, 0.8146], ["Sc", 0.7, 0.5651, 0.3836], ["Sc", 0.2053, 0.3808, 0.4352], ["O", 0.566, 0.5662, 0.7506], ["O", 0.7104, 0.9596, 0.3029], ["Sc", 0.8034, 0.6346, 0.1232], ["O", 0.2817, 0.7523, 0.4682], ["O", 0.7362, 0.9247, 0.9982], ["Sc", 0.0434, 0.6299, 0.2563], ["Sc", 0.5837, 0.8221, 0.2982], ["Sc", 0.0548, 0.5865, 0.8033], ["Sc", 0.6734, 0.0116, 0.4816], ["Sc", 0.882, 0.0579, 0.0137], ["Sc", 0.1864, 0.1349, 0.7228], ["N", 0.7265, 0.7115, 0.2731], ["O", 0.3703, 0.8544, 0.9475], ["N", 0.3035, 0.3759, 0.0259], ["Sc", 0.5165, 0.1997, 0.7043], ["Sc", 0.0783, 0.8687, 0.7721], ["O", 0.2515, 0.8764, 0.72], ["N", 0.1729, 0.2489, 0.5663], ["Sc", 0.4289, 0.2348, 0.9942], ["N", 0.2764, 0.1256, 0.8872], ["N", 0.5393, 0.118, 0.8907], ["O", 0.9205, 0.2055, 0.3542], ["O", 0.9706, 0.9104, 0.9205], ["Sc", 0.3631, 0.7723, 0.1131], ["Sc", 0.0072, 0.1254, 0.5086], ["O", 0.7555, 0.6482, 0.9438], ["O", 0.544, 0.6024, 0.4882], ["O", 0.224, 0.1504, 0.1402], ["Sc", 0.167, 0.2413, 0.9748], ["O", 0.3175, 0.4972, 0.5348], ["O", 0.8548, 0.9942, 0.5104], ["Sc", 0.3936, 0.9977, 0.8339], ["Sc", 0.8905, 0.8135, 0.5617], ["O", 0.6693, 0.1804, 0.396], ["O", 0.5569, 0.3889, 0.9792], ["O", 0.8086, 0.4302, 0.4715], ["O", 0.3627, 0.9727, 0.3899], ["N", 0.1312, 0.0528, 0.3925]]}, "structure_after_r2scan": {"lattice_angstrom": [[11.093, -0.288, -0.189], [-0.288, 11.116, 0.044], [-0.189, 0.044, 11.123]], "sites_fractional": [["O", 0.0386, 0.0309, 0.6847], ["Sc", 0.9505, 0.3902, 0.3485], ["Sc", 0.2855, 0.1328, 0.4779], ["O", 0.8398, 0.1436, 0.855], ["Sc", 0.6963, 0.2355, 0.9291], ["Sc", 0.6206, 0.7342, 0.634], ["Sc", 0.7233, 0.4879, 0.8422], ["Sc", 0.7312, 0.2799, 0.5643], ["Sc", 0.9223, 0.3116, 0.7925], ["Sc", 0.3328, 0.7389, 0.8215], ["O", 0.0018, 0.204, 0.049], ["O", 0.4163, 0.6202, 0.0169], ["O", 0.3412, 0.4832, 0.291], ["Sc", 0.8123, 0.8027, 0.8827], ["O", 0.6646, 0.1069, 0.6316], ["O", 0.35, 0.2677, 0.3793], ["O", 0.0727, 0.5274, 0.4139], ["Sc", 0.1229, 0.6732, 0.5272], ["O", 0.8243, 0.3707, 0.9522], ["O", 0.5935, 0.4486, 0.2774], ["O", 0.4534, 0.6918, 0.2549], ["N", 0.0186, 0.7755, 0.3958], ["O", 0.4053, 0.3557, 0.7388], ["Sc", 0.5971, 0.0011, 0.0333], ["Sc", 0.0937, 0.8139, 0.0569], ["N", 0.3741, 0.0769, 0.6436], ["O", 0.7775, 0.6666, 0.5366], ["O", 0.6842, 0.3172, 0.744], ["N", 0.8837, 0.4928, 0.7552], ["N", 0.4633, 0.2036, 0.177], ["N", 0.8967, 0.4921, 0.2087], ["O", 0.893, 0.2259, 0.6294], ["Sc", 0.4682, 0.5269, 0.1722], ["Sc", 0.8778, 0.8438, 0.2721], ["Sc", 0.2903, 0.3115, 0.2045], ["Sc", 0.0631, 0.1488, 0.2366], ["O", 0.0887, 0.5165, 0.6396], ["N", 0.1109, 0.3378, 0.2608], ["O", 0.1432, 0.7387, 0.8976], ["Sc", 0.7808, 0.1143, 0.2573], ["O", 0.4925, 0.9212, 0.1702], ["Sc", 0.2253, 0.4149, 0.6941], ["Sc", 0.18, 0.8902, 0.3528], ["O", 0.4654, 0.7885, 0.6997], ["N", 0.7652, 0.8543, 0.7068], ["O", 0.0596, 0.4773, 0.9656], ["O", 0.5628, 0.8573, 0.487], ["Sc", 0.4393, 0.486, 0.8779], ["Sc", 0.9052, 0.5433, 0.5913], ["O", 0.9269, 0.0107, 0.192], ["Sc", 0.5342, 0.2823, 0.3372], ["Sc", 0.362, 0.0452, 0.2138], ["Sc", 0.225, 0.5453, 0.0127], ["N", 0.7273, 0.1322, 0.083], ["O", 0.2295, 0.9056, 0.1733], ["Sc", 0.828, 0.0447, 0.7047], ["Sc", 0.3805, 0.6224, 0.4086], ["O", 0.1086, 0.2939, 0.8024], ["Sc", 0.9579, 0.3817, 0.0766], ["N", 0.1922, 0.6724, 0.1433], ["N", 0.0119, 0.7313, 0.6678], ["Sc", 0.3879, 0.8956, 0.5725], ["Sc", 0.49, 0.4636, 0.6091], ["O", 0.5513, 0.3198, 0.5344], ["N", 0.9436, 0.7442, 0.1377], ["N", 0.2687, 0.5539, 0.8184], ["Sc", 0.6991, 0.5646, 0.3882], ["Sc", 0.2103, 0.3888, 0.4241], ["O", 0.5712, 0.5623, 0.7477], ["O", 0.7211, 0.9502, 0.3125], ["Sc", 0.8003, 0.6243, 0.1218], ["O", 0.2778, 0.7609, 0.47], ["O", 0.7346, 0.9111, 0.9857], ["Sc", 0.0469, 0.6292, 0.2513], ["Sc", 0.5881, 0.8201, 0.2996], ["Sc", 0.0606, 0.5867, 0.8049], ["Sc", 0.6736, 0.0101, 0.4821], ["Sc", 0.8805, 0.0484, 0.013], ["Sc", 0.1842, 0.1482, 0.7216], ["N", 0.7215, 0.7044, 0.2664], ["O", 0.3887, 0.8614, 0.9492], ["N", 0.316, 0.3791, 0.0288], ["Sc", 0.5179, 0.2004, 0.7028], ["Sc", 0.0838, 0.8707, 0.7723], ["O", 0.2571, 0.8736, 0.7219], ["N", 0.1692, 0.2567, 0.5596], ["Sc", 0.4405, 0.2422, 0.997], ["N", 0.27, 0.1263, 0.8905], ["N", 0.5345, 0.1171, 0.8877], ["O", 0.919, 0.206, 0.3514], ["O", 0.9736, 0.9066, 0.9193], ["Sc", 0.3604, 0.7792, 0.1143], ["Sc", 0.0041, 0.1291, 0.5083], ["O", 0.7558, 0.6385, 0.9429], ["O", 0.5446, 0.6007, 0.4893], ["O", 0.2203, 0.1501, 0.1466], ["Sc", 0.1696, 0.2402, 0.9758], ["O", 0.3181, 0.5013, 0.5413], ["O", 0.8541, 0.9972, 0.5184], ["Sc", 0.3802, 0.0045, 0.8326], ["Sc", 0.8866, 0.8158, 0.5641], ["O", 0.671, 0.1756, 0.3936], ["O", 0.5692, 0.3815, 0.9565], ["O", 0.8099, 0.4303, 0.4711], ["O", 0.3573, 0.9856, 0.3919], ["N", 0.1239, 0.0544, 0.3948]]}, "run_times": ["r²SCAN and HSE06 on the channel's crystal in our DFT code (4 atoms): 11 s on 16 vCPUs (Intel Xeon).", "melt and quench of the insulator on the channel with PET-MAD, 10 runs (291 atoms): 868 to 1,673 s each on 16 vCPUs (AMD EPYC, Intel Xeon).", "r²SCAN relaxation of the stack in our DFT code, 10 runs (381 atoms): 395 to 1,071 s each on 16 vCPUs (AMD EPYC).", "melt, quench and vibrations of the glass with PET-MAD, on its energy's gradient, 6 runs (106 atoms): 2,979 to 3,150 s each on 4 vCPUs (AMD EPYC).", "r²SCAN relaxation of the glass in our DFT code, 6 runs (106 atoms): 64 to 254 s each on 16 vCPUs (AMD EPYC, Intel Xeon).", "levels of the glass in our DFT code, once with HSE06 and twice with dielectric-dependent PBE0, 6 runs (106 atoms): 307 to 524 s each on 16 vCPUs (AMD EPYC, Intel Xeon)."]}